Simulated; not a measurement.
{"formula": "Zn2MnTeO6", "space_group": "C2/c", "property": "effective masses", "method": {"name": "r²SCAN+U without spin–orbit coupling or phonons, as the bare bands' conductivity masses, averaged over each edge's carriers at 300 K", "program": "The DFT code and BoltzTraP2 26.3.1"}, "notes": ["A carrier's mass is the harmonic mean over directions.", "The distance to the next band is the least at one k-point, among the states within 0.1 eV of the edge.", "The moments are held in their order, which a real crystal may have lost at 300 K. Another order, even of nearly the same energy, can halve or double a heavy mass.", "These masses can depend strongly on the U, and with the same U two codes differed by a quarter in one of our tests. Real carriers in such a crystal may hop as small polarons, which are left out.", "Coordinates of k are in the reciprocal axes of the conventional cell.", "The remaining notes are on the crystal's structure and ground state.", "In our tests on oxides of divalent Mn or Ni, the gap in r²SCAN with a U was mostly too narrow, by up to 1.8 eV.", "r²SCAN+U can choose the wrong magnetic order, or give one to a crystal that really has none."], "caution": "Some of these results are doubtful; see the notes after them.", "values": {"electron_mass_mₑ": 0.31, "electron_masses_by_direction_mₑ": {"at 3° from [10−1]": 0.29, "along b": 0.32, "at 28° from [101]": 0.33}, "electron_density_of_states_mass_mₑ": 0.31, "effective_density_of_conduction_states_at_300_K_per_cm3": 4.3e+18, "conduction_bottom_at": "Γ", "distance_to_the_next_conduction_band_of_its_spin_eV": 2.2, "hole_mass_mₑ": 3.3, "hole_masses_by_direction_mₑ": {"along b": 1.6, "at 4° from [10−1]": 4.8, "at 28° from [101]": 14}, "hole_density_of_states_mass_mₑ": 3.7, "effective_density_of_valence_states_at_300_K_per_cm3": 1.8e+20, "valence_top_at": "zone-boundary point k = (1, 0, 0)", "distance_to_the_next_valence_band_of_its_spin_eV": 0.18}, "structure": {"cell": {"a": 9.602, "b": 9.184, "c": 5.418, "beta": 97.12}, "sites": [["Zn", "8f", 0.1822, 0.097, 0.2984], ["Mn", "4e", 0, 0.4146, 0.25], ["Te", "4e", 0, 0.768, 0.25], ["O", "8f", 0.1032, 0.2461, 0.0734], ["O", "8f", 0.1126, 0.3931, 0.6337], ["O", "8f", 0.1264, 0.0906, 0.6381]], "relaxed_in": "r²SCAN+U (U = 1.7 eV on Mn)", "starting_structure": "a calculated one from the Alexandria database"}, "ground_state": {"method": "r²SCAN+U", "program": "dft", "energy_above_hull_meV_per_atom": 13, "magnetic_order": "antiferromagnetic"}, "notes_on_the_results": {"notes": ["The gap of these bands, 0.87 eV, is well under HSE06's, 1.88, so a light band's mass is probably too light."], "on_the_method": {"known_error": "We have no test on magnets or on bands as narrow as its holes', whose masses depend strongly on the functional and the U, and whose real carriers often hop as small polarons."}}, "run_times": {"this_property": ["r²SCAN+U single point with band energies, 6 runs (20 atoms, 160 k-points, spin-polarised): from 37 s (bands at 60 k-points) to 84 s (bands at 259 k-points) on 16 vCPUs (AMD EPYC), summing to 5.9 min.", "BoltzTraP2, band interpolation and Boltzmann transport (20 atoms, 6 bands, 473 irreducible k-points): 28 s on 4 vCPUs (AMD EPYC).", "Together these used 97 vCPU-minutes."]}}